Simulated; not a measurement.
{"formula": "KSrMnBr5", "space_group": "C2/c", "property": "magnetocrystalline anisotropy and orbital moments", "method": {"name": "r²SCAN with spin–orbit coupling, in the projected form, by second variation", "program": "dft", "known_error": "On insulators with first-row d³ or high-spin d⁵ ions in our tests, it missed the measured anisotropy by up to 0.35 meV per magnetic atom. On eight of those in the DFT code, second variation missed by up to 0.13 meV, which was half of that crystal's measured value, and gave the wrong sign for one with a tiny anisotropy. r²SCAN has no unique form for spins that can tilt. On 60 random magnets with small cells, in the DFT code but with older PAW data and coarser k-meshes, the spin–orbit part in its multicollinear form, which we trust less, differed from the projected form's by a median of 21%, and had the other sign for 6. In the projected form, second variation came within 10% of self-consistent runs for 56 of the 58 of those that had both."}, "notes": ["These values belong to the calculated collinear order, which may well not be the real one, and another order would have others.", "The anisotropy field is 2K/M, the magnetic hardness is √(K/μ₀M²), and the bound on the energy product is for a coercivity as large as that field.", "The anisotropy is for 0 K, and includes the dipolar energy. We haven't tested the orbital moments against measurements.", "An element's sites are numbered as they come in the structure.", "The remaining notes are on the crystal's structure and ground state.", "In our tests on five chlorides and bromides, the gap in r²SCAN with a U was up to 1.5 eV too narrow.", "r²SCAN+U+rVV10 can choose the wrong magnetic order, or give one to a crystal that really has none."], "caution": "The crystal's structure or ground state is in some doubt; see the notes after the results.", "values": {"anisotropy_constant_MJ_per_m3": 0.043, "anisotropy_energy_meV_per_magnetic_atom": 0.077, "easy_axis": "[1 0 0.34]", "hard_axis": "c", "direction_is_clear_of_the_known_error": false, "anisotropy_field_T": 0.53, "magnetic_hardness_parameter": 1.15, "bound_on_the_energy_product_kJ_per_m3": 8, "spin_magnetisation_T": 0.2, "orbital_moments_μB": {"spins along [1 0 0.34]": {"Mn": 0.014}, "spins along b": {"Mn": 0.012}}}, "structure": {"cell": {"a": 9.45, "b": 12.79, "c": 10.339, "beta": 112.25}, "sites": [["K", "4e", 0, 0.3571, 0.25], ["Sr", "4a", 0, 0, 0], ["Mn", "4e", 0, 0.6817, 0.25], ["Br", "4e", 0, 0.1075, 0.25], ["Br", "8f", 0.1387, 0.2075, 0.6361], ["Br", "8f", 0.1678, 0.4344, 0.9466]], "relaxed_in": "r²SCAN+U+rVV10 (U = 1.7 eV on Mn)", "starting_structure": "a calculated one from the Alexandria database"}, "ground_state": {"method": "r²SCAN+U+rVV10", "program": "dft", "energy_above_hull_meV_per_atom": 80, "magnetic_order": "ferromagnetic", "kind_of_order_is_decided_in_this_method": false}, "notes_on_the_results": {"notes": ["Spin–orbit coupling is added to the collinear state by second variation. In r²SCAN the spin moments within atomic spheres are Mn 4.38, Br2 0.03, Br3 0.03 μB. This calculation leaves out the U, so its moments and gap differ from the ground state's. Without spin–orbit coupling, and on a rough k-mesh, the gap is about 3.8 eV.", "The easiest direction comes out as [1 0 0.34]. Spins along b cost 0.077 meV per magnetic atom more, and along c, the hardest, 0.109. The barrier between the first two is K = 0.043 MJ/m³. In our tests on insulators semilocal functionals have missed by as much as this K, so which direction is easiest is in some doubt.", "In meV per magnetic atom, the energy along b less that along [1 0 0.34] is made of +0.075 from spin–orbit coupling in second variation and +0.002 from the dipolar fields between the atoms (without a sample's shape). Half the change in each element's spin–orbit energy is K +0.000, Sr +0.000, Mn +0.039, Br +0.035. That splits what two elements cause together equally between them, and would add up to the first part if second order were exact.", "Orbital moments are means over a site's atoms, projected on orthogonalised (Löwdin) atomic orbitals, in second variation, and positive where parallel to the atom's spin.", "The dipolar part is summed over the spin density of the run without spin–orbit coupling. It leaves out each atom's field on itself, taking an atom to be all the points that lie nearest to it. With touching spheres as the atoms, it would be +0.004 meV per magnetic atom, in place of +0.002.", "In its projected form, r²SCAN sees the spin density only along the direction that is being tested, so a tilt of the spins away from that direction has no exchange field.", "The finest k-mesh has 144 points, with a smearing of 0.05 eV. The directions are compared by their free energies at that smearing. The PAW data and the cutoff, of 528 eV, are the defaults of the DFT code.", "The remaining notes are on the crystal's structure and ground state.", "The magnetic order is undecided, since the lowest states are too close to rank with confidence.", "The gap depends on the order: in r²SCAN+U+rVV10 and on the same k-points, another state, with opposed spins and no net moment, has a gap that is 0.26 eV wider."]}, "run_times": {"this_property": ["r²SCAN single point (16 atoms, 18 k-points, spin-polarised): 42 s on 4 vCPUs (Intel Xeon).", "NumPy and SciPy, dipolar sum over the spin density: 37 s on 4 vCPUs (Intel Xeon).", "r²SCAN single point with force-theorem magnetic anisotropy, continued from the converged state, 2 runs (16 atoms, 18 k-points, spin-polarised): 2.3 min and 5.6 min (144-point k-mesh for the non-self-consistent bands) on 4 vCPUs (Intel Xeon).", "Together these used 37 vCPU-minutes."]}}